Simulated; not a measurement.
{"formula": "RbGaTe", "space_group": "Cmcm", "property": "band gap", "method": {"name": "HSE06, without phonons or spin–orbit coupling, but for the values that name the coupling", "program": "dft", "known_error": "In our tests HSE06 closed several narrow gaps, of up to 0.3 eV, and an optical one of 0.75 eV. A zero can also be false where the real crystal has a lower symmetry."}, "notes": ["The calculation keeps the crystal's symmetry, so it could miss a gap that needs orbitals or charges to order, or atoms to pair."], "caution": "The crystal's structure or ground state is in some doubt; see the notes after the results.", "structure": {"cell": {"a": 4.453, "b": 18.472, "c": 4.981}, "sites": [["Rb", "4c", 0, 0.1772, 0.25], ["Ga", "4c", 0, 0.9764, 0.25], ["Te", "4c", 0, 0.3831, 0.25]], "relaxed_in": "r²SCAN+rVV10", "starting_structure": "a calculated one from the Alexandria database"}, "values": {"band_gap_eV": 0.0, "band_gap_with_spin_orbit_eV": 0.0}, "ground_state": {"method": "r²SCAN+rVV10", "program": "dft", "energy_above_hull_meV_per_atom": 99, "band_gap_eV": 0.0, "band_gap_with_spin_orbit_eV": 0.0, "magnetic_order": "none"}, "notes_on_the_results": {"notes": ["The bands touch, cross or nearly do, so any gap is under 0.05 eV.", "The band edges aren't followed once the gap has closed, so how far the bands overlap or have crossed is unknown.", "When HSE06 is made self-consistent with spin–orbit coupling, any gap is still under 0.05 eV.", "The remaining notes are on the crystal's structure and ground state.", "The ground state's bands, in r²SCAN+rVV10, touch or overlap only slightly, and that functional can close a real gap."]}, "run_times": {"this_property": ["HSE06 single point with band energies, 2 runs (6 atoms, 72 k-points): 13 s (bands at 7 k-points) and 22 s (bands at 4 k-points) on 16 vCPUs (Intel Xeon).", "HSE06+SOC single point with band energies, 2 runs (6 atoms, 72 k-points): 1.8 min (bands at 3 k-points) and 5.6 min (bands at 8 k-points) on 16 vCPUs (Intel Xeon).", "Together these used 2.1 vCPU-hours."]}}